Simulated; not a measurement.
{"formula": "Ru12Zn2P7", "space_group": "P-6", "property": "orbital make-up of the electronic states", "method": {"name": "r²SCAN, with Löwdin's projections of the states", "program": "our DFT code", "known_error": "In our tests on 61 crystals, our DFT code and VASP agreed within 0.05 eV on a centre and 1 point on a share nine times in ten, but another choice of orbitals often changes a share by 10 to 60% of itself, and typically moves a centre by 0.1 eV, or by 0.3 for an early metal's d and 0.7 for a metal's p."}, "notes": ["Our DFT code projects the states on free atoms' orbitals, made orthogonal by Löwdin's method, and our own script averages over energy, so counts and shares are approximate.", "A shell's centre is the mean energy of the middle 80% of its filled states, over all its element's atoms, and its marks are the means around their 10% and 90% points. Its count includes its share of the bonds, so a formally empty shell has one too.", "In our tests against measurement (in arXiv:1505.05245 and arXiv:2007.11150), r²SCAN put the d states of Zn and Cd 1.6 to 3.2 eV too high.", "Energies are from the Fermi level, and states are counted down to −12 eV, or −17 for Zn 3d and P 3p. A shell may have gaps between its marks, so its centre is a mean and needn't be a level. Weight in a distant band can pull a mark far out, and the centre too.", "Densities of states are of both spins, and are converged to about 5%, except beside narrow peaks and in dips. Those at the Fermi level are averaged over about 0.1 eV, so beside a steep edge they take in its tail.", "The rest of the states lies in shells that aren't named, such as most elements' outer s, or in no orbital, as between the atoms. Most metals' empty p shells aren't projected on, so their neighbours' counts and shares take in part of that weight."], "caution": "The crystal's structure or ground state is in some doubt; see the notes after the results.", "structure": {"cell": {"a": 9.43, "c": 3.723}, "sites": [["Ru", "3j", 0.1318, 0.4369, 0], ["Ru", "3j", 0.3975, 0.19, 0], ["Ru", "3k", 0.0287, 0.7985, 0.5], ["Ru", "3k", 0.5338, 0.4479, 0.5], ["Zn", "1a", 0, 0, 0], ["Zn", "1d", "1/3", "2/3", 0.5], ["P", "1e", "2/3", "1/3", 0], ["P", "3j", 0.0549, 0.6392, 0], ["P", "3k", 0.2801, 0.024, 0.5]], "relaxed_in": "r²SCAN", "starting_structure": "a calculated one from the Alexandria database"}, "values": {"filled_shells": {"Ru 4d": {"electrons_per_atom": 7.3, "centre_eV": -2.95, "lower_mark_eV": -6.1, "upper_mark_eV": -0.8}, "Zn 3d": {"electrons_per_atom": 10.0, "centre_eV": -7.38, "lower_mark_eV": -7.6, "upper_mark_eV": -6.8}, "P 3p": {"electrons_per_atom": 3.3, "centre_eV": -5.58, "lower_mark_eV": -7.4, "upper_mark_eV": -2.5}}, "states_at_the_fermi_level_per_eV_per_atom": 0.34, "mean_states_per_eV_per_atom_in_ranges_from_the_fermi_level": {"−1.5 to 0 eV": 0.75, "−0.3 to 0 eV": 0.49, "0 to 0.3 eV": 0.27, "0 to 1.5 eV": 0.44}, "shares_at_the_fermi_level_percent": {"Ru 4d": 87, "P 3p": 6, "the rest": 7}, "states_at_the_fermi_level_per_eV_per_atom_of_its_element": {"Ru 4d": 0.52, "Zn 3d": 0.004, "P 3p": 0.061}}, "ground_state": {"method": "r²SCAN", "program": "our DFT code", "energy_above_hull_meV_per_atom": 5, "magnetic_order": "ferromagnetic", "kind_of_order_is_decided_in_this_method": false}, "notes_on_the_results": {"notes": ["Within 1.5 eV of the Fermi level the density of states, per eV and atom and averaged over about 0.1 eV, is highest (1.17) at the lower end of that range. Within 1.5 eV of the Fermi level it is lowest (0.21) at +0.20 eV.", "The remaining notes are on the crystal's structure and ground state.", "The magnetic order is undecided, since the lowest states are too close to rank with confidence. DFT often gives a metal weak moments that the real one lacks, so this one's may not be real."]}, "run_times": {"this_property": ["Our DFT code, r²SCAN single point with density of states (21 atoms, 250 k-points, 1,152-point k-mesh for the density of states, spin-polarised): 3.5 min on 16 vCPUs (AMD EPYC)."]}}